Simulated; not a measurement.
{"series": "Wet etching by H₃PO₄, with 3 further water molecules: Zn(OH)(H₂O)₂ bound to a metal through O", "what_changes": "the group that leaves", "about": "These values are gathered from the members' own records, and the series may have further members that aren't given here. A pair of members is compared in the methods that have both. The methods disagree on it if two put it in opposite orders, each by more than any stated margin, and it's otherwise too close to tell if one is within that margin. Signs are counted likewise. A percentage is null where the mean size is within the margin. Agreement between methods doesn't show that they're right.", "quantities": [{"quantity": "the free-energy barrier at 25 °C, in kJ/mol, as the largest rise from the separate reactants, their complex or an intermediate", "methods_and_checks": ["Each cluster is a free molecule, whose name gives the bond that breaks after a dash, or as atoms 1 and 2 of its SMILES, and one step's rate isn't a film's etch rate. The functionals' values are def2-TZVPD single points by PySCF 2.15.1, in SMD water unless another continuum is named, on B3LYP-D4's structures, which a learned potential proposed, and with B3LYP-D4's vibrations. Any CCSD(T) is Psi4 1.11's DLPNO, with MP2's correction to the basis limit and ωB97M-V's solvation. The separate reactants are the cluster alone, and the etchant with its waters, each at 1 mol/L but for water, which is pure. Every method's barrier is along the path whose top is the lowest found by ωB97M-V, though it may start from a minimum beside that path, and every method's highest free energy is on that same path, which needn't be the lowest by the other methods. These calculations missed their check against measurements. ωB97M-V's barriers are 13 kJ/mol (17%) off on average for molecules in water, and order 49 of 53 clearly different pairs rightly, but its differences are about as far off as the measured ones are large. Against films' etch rates it's 27 kJ/mol (30%) off for Si, Ge and their compounds, and 44 (54%) too low for metals' oxides. It orders only 24 of 35 clear pairs of films rightly, and wrongly makes nitride faster than silica in dilute HF, and Ge slower than Si in H₂O₂.", "A metal starts with at most four neighbours here, fewer than it has in many solids, and so may react far more easily than its film. Its levels include its uptake of water, which is taken to be fast, so they aren't like for like with a nonmetal's. It can take up only the case's own few waters, which it shares with any second metal, so it may still have too few."], "members": [{"member": "Zn(OH)(H₂O)₂–OIn(OH)₂(H₂O)", "note": "Binding first. The cluster's form has OH(In) and OH(In)(Zn) in place of the named form's O(In)(Zn) and OH₂(In), since none was found that is clearly lower by ωB97M-V. Its record lists a doubt.", "ωB97M-V": 32.6, "r²SCAN-D4": 29.7, "LC-ωPBE-D3(BJ)": 33.2, "ωB97M-V in C-PCM": 42.1}, {"member": "Zn(OH)(H₂O)₂–OGa(OH)₂(H₂O)", "note": "Binding first. The cluster's form has OH(Ga) and OH(Ga)(Zn) in place of the named form's O(Ga)(Zn) and OH₂(Ga), since none was found that is clearly lower by ωB97M-V.", "ωB97M-V": 33.7, "PBE0-D3(BJ)": 16.5, "r²SCAN-D4": 27.1, "LC-ωPBE-D3(BJ)": 23.2, "ωB97M-V in C-PCM": 35.0}, {"member": "Zn(OH)(H₂O)₂–OZn(OH)(H₂O)₂", "note": "Binding first. The cluster's form has OH(Zn) and OH(Zn)(Zn) in place of the named form's O(Zn)(Zn) and OH₂(Zn), since none was found that is clearly lower by ωB97M-V.", "ωB97M-V": 29.0, "PBE0-D3(BJ)": 29.7, "r²SCAN-D4": 26.7, "LC-ωPBE-D3(BJ)": 29.0, "ωB97M-V in C-PCM": 30.1}, {"member": "Zn(OH)(H₂O)₂–OSn(OH)₃", "note": "Binding first. Its record lists a doubt.", "ωB97M-V": 16.6, "PBE0-D3(BJ)": 17.4, "r²SCAN-D4": 15.1, "LC-ωPBE-D3(BJ)": 13.5, "ωB97M-V in C-PCM": 20.6}]}, {"quantity": "the path's highest free energy above the separate reactants at 25 °C, in kJ/mol", "methods_and_checks": ["Each cluster is a free molecule, whose name gives the bond that breaks after a dash, or as atoms 1 and 2 of its SMILES, and one step's rate isn't a film's etch rate. The functionals' values are def2-TZVPD single points by PySCF 2.15.1, in SMD water unless another continuum is named, on B3LYP-D4's structures, which a learned potential proposed, and with B3LYP-D4's vibrations. Any CCSD(T) is Psi4 1.11's DLPNO, with MP2's correction to the basis limit and ωB97M-V's solvation. The separate reactants are the cluster alone, and the etchant with its waters, each at 1 mol/L but for water, which is pure. Every method's barrier is along the path whose top is the lowest found by ωB97M-V, though it may start from a minimum beside that path, and every method's highest free energy is on that same path, which needn't be the lowest by the other methods. These calculations missed their check against measurements. ωB97M-V's barriers are 13 kJ/mol (17%) off on average for molecules in water, and order 49 of 53 clearly different pairs rightly, but its differences are about as far off as the measured ones are large. Against films' etch rates it's 27 kJ/mol (30%) off for Si, Ge and their compounds, and 44 (54%) too low for metals' oxides. It orders only 24 of 35 clear pairs of films rightly, and wrongly makes nitride faster than silica in dilute HF, and Ge slower than Si in H₂O₂.", "A metal starts with at most four neighbours here, fewer than it has in many solids, and so may react far more easily than its film. Its levels include its uptake of water, which is taken to be fast, so they aren't like for like with a nonmetal's. It can take up only the case's own few waters, which it shares with any second metal, so it may still have too few."], "members": [{"member": "Zn(OH)(H₂O)₂–OIn(OH)₂(H₂O)", "ωB97M-V": -54.4, "r²SCAN-D4": -65.1, "LC-ωPBE-D3(BJ)": -44.0, "ωB97M-V in C-PCM": -52.3}, {"member": "Zn(OH)(H₂O)₂–OGa(OH)₂(H₂O)", "ωB97M-V": -44.3, "PBE0-D3(BJ)": -42.8, "r²SCAN-D4": -52.3, "LC-ωPBE-D3(BJ)": -38.3, "ωB97M-V in C-PCM": -52.1}, {"member": "Zn(OH)(H₂O)₂–OZn(OH)(H₂O)₂", "ωB97M-V": -52.7, "PBE0-D3(BJ)": -52.6, "r²SCAN-D4": -60.9, "LC-ωPBE-D3(BJ)": -48.0, "ωB97M-V in C-PCM": -61.1}, {"member": "Zn(OH)(H₂O)₂–OSn(OH)₃", "ωB97M-V": -124.0, "PBE0-D3(BJ)": -109.2, "r²SCAN-D4": -129.4, "LC-ωPBE-D3(BJ)": -120.6, "ωB97M-V in C-PCM": -124.2}]}, {"quantity": "the free energy of the whole reaction with the neutral reagent, between separate molecules with no explicit water at 25 °C, in kJ/mol", "methods_and_checks": ["Each cluster is a free molecule, whose name gives the bond that breaks after a dash, or as atoms 1 and 2 of its SMILES, and one step's rate isn't a film's etch rate. The functionals' values are def2-TZVPD single points by PySCF 2.15.1, in SMD water unless another continuum is named, on B3LYP-D4's structures, which a learned potential proposed, and with B3LYP-D4's vibrations. Any CCSD(T) is Psi4 1.11's DLPNO, with MP2's correction to the basis limit and ωB97M-V's solvation. The separate reactants are the cluster alone, and the etchant with its waters, each at 1 mol/L but for water, which is pure.", "Against eight measured equilibria, ωB97M-V's net reactions are 28 kJ/mol (109%) too favourable for the four in which HF replaces a borate's OH, and 6 (47%) off on average for the rest."], "members": [{"member": "Zn(OH)(H₂O)₂–OIn(OH)₂(H₂O)", "note": "The form of [OH][Zn](<-[OH2])(<-[OH2])[O][In]([OH])([OH])<-[OH2] that is used has OH(In) and OH(In)(Zn) in place of the named form's O(In)(Zn) and OH₂(In), since none was found that is clearly lower by ωB97M-V. The form of O=P(O)(O)[O][Zn]([OH])(<-[OH2])<-[OH2] that is used has O(P) and OH₂(Zn) in place of the named form's OH(P) and OH(Zn), since none was found that is clearly lower by ωB97M-V.", "ωB97M-V": -14.2, "PBE0-D3(BJ)": -11.7, "r²SCAN-D4": -7.5, "LC-ωPBE-D3(BJ)": -15.5, "CCSD(T)": -15.4, "ωB97M-V in C-PCM": 21.3}, {"member": "Zn(OH)(H₂O)₂–OGa(OH)₂(H₂O)", "note": "The form of [OH][Zn](<-[OH2])(<-[OH2])[O][Ga]([OH])([OH])<-[OH2] that is used has OH(Ga) and OH(Ga)(Zn) in place of the named form's O(Ga)(Zn) and OH₂(Ga), since none was found that is clearly lower by ωB97M-V. The form of O=P(O)(O)[O][Zn]([OH])(<-[OH2])<-[OH2] that is used has O(P) and OH₂(Zn) in place of the named form's OH(P) and OH(Zn), since none was found that is clearly lower by ωB97M-V.", "ωB97M-V": -7.8, "PBE0-D3(BJ)": -5.7, "r²SCAN-D4": -1.4, "LC-ωPBE-D3(BJ)": -9.7, "CCSD(T)": -10.0, "ωB97M-V in C-PCM": 27.5}, {"member": "Zn(OH)(H₂O)₂–OZn(OH)(H₂O)₂", "note": "The form of [OH][Zn](<-[OH2])(<-[OH2])[O][Zn]([OH])(<-[OH2])<-[OH2] that is used has OH(Zn) and OH(Zn)(Zn) in place of the named form's O(Zn)(Zn) and OH₂(Zn), since none was found that is clearly lower by ωB97M-V. The form of O=P(O)(O)[O][Zn]([OH])(<-[OH2])<-[OH2] that is used has O(P) and OH₂(Zn) in place of the named form's OH(P) and OH(Zn), since none was found that is clearly lower by ωB97M-V.", "ωB97M-V": -21.1, "PBE0-D3(BJ)": -16.3, "r²SCAN-D4": -10.3, "LC-ωPBE-D3(BJ)": -20.7, "CCSD(T)": -26.8, "ωB97M-V in C-PCM": 18.3}, {"member": "Zn(OH)(H₂O)₂–OSn(OH)₃", "note": "The form of O=P(O)(O)[O][Zn]([OH])(<-[OH2])<-[OH2] that is used has O(P) and OH₂(Zn) in place of the named form's OH(P) and OH(Zn), since none was found that is clearly lower by ωB97M-V.", "ωB97M-V": -73.5, "PBE0-D3(BJ)": -74.3, "r²SCAN-D4": -68.8, "LC-ωPBE-D3(BJ)": -78.6, "CCSD(T)": -70.6, "ωB97M-V in C-PCM": -48.3}], "agreement": {"margin": 4.0, "all methods": {"on_each_member's_sign": {"agree": 1, "disagree": 3}, "on_each_pair's_order": {"agree": 5, "disagree": 0, "too_close_to_tell": 1}}, "PBE0-D3(BJ) against ωB97M-V": {"on_each_member's_sign": {"agree": 4, "disagree": 0}, "on_each_pair's_order": {"agree": 6, "disagree": 0}, "mean_difference": 2.15, "mean_absolute_difference_as_percent_of_the_mean_size": 8.7, "mean_absolute_difference_in_changes_between_members_as_percent_of_their_mean_size": 8.4}, "r²SCAN-D4 against ωB97M-V": {"on_each_member's_sign": {"agree": 3, "disagree": 0, "too_close_to_tell": 1}, "on_each_pair's_order": {"agree": 5, "disagree": 0, "too_close_to_tell": 1}, "mean_difference": 7.15, "mean_absolute_difference_as_percent_of_the_mean_size": 24.5, "mean_absolute_difference_in_changes_between_members_as_percent_of_their_mean_size": 9.1}, "LC-ωPBE-D3(BJ) against ωB97M-V": {"on_each_member's_sign": {"agree": 4, "disagree": 0}, "on_each_pair's_order": {"agree": 6, "disagree": 0}, "mean_difference": -1.97, "mean_absolute_difference_as_percent_of_the_mean_size": 7.5, "mean_absolute_difference_in_changes_between_members_as_percent_of_their_mean_size": 8.4}, "CCSD(T) against ωB97M-V": {"on_each_member's_sign": {"agree": 4, "disagree": 0}, "on_each_pair's_order": {"agree": 6, "disagree": 0}, "mean_difference": -1.55, "mean_absolute_difference_as_percent_of_the_mean_size": 10.3, "mean_absolute_difference_in_changes_between_members_as_percent_of_their_mean_size": 13.1}, "ωB97M-V in C-PCM against ωB97M-V": {"on_each_member's_sign": {"agree": 1, "disagree": 3}, "on_each_pair's_order": {"agree": 5, "disagree": 0, "too_close_to_tell": 1}, "mean_difference": 33.9, "mean_absolute_difference_as_percent_of_the_mean_size": 116.1, "mean_absolute_difference_in_changes_between_members_as_percent_of_their_mean_size": 21.0}}}]}